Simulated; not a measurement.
{"material": "amorphous Hf₄₈Y₂₅La₁₈Al₉ oxide", "nominal_atomic_percent": {"Al": 3.28, "Hf": 17.52, "La": 6.57, "O": 63.5, "Y": 9.12}, "how_its_cells_were_made": "The learned potential PET-MAD-S 1.6 cooled 6 melts of about 100 atoms (starting temperature 4000 to 4500 K) at 95 to 270 K/ps, with its pressure corrected to DFT's, to 45% of their starting temperature, and then to 300 K in a few ps. VASP, in r²SCAN+rVV10 without spin, then relaxed each glass's atoms and volume at 0 K. Springs kept the hot anions from pairing. So fast a quench leaves more disorder than a real glass has, and the composition may really crystallise or unmix.", "cell": "Number 3 of 6. One cell's values scatter about the glass's.", "atoms_in_the_cell": {"Al": 3, "Hf": 18, "La": 6, "O": 63, "Y": 9}, "structure": {"method": "A learned potential's quench, last relaxed in r²SCAN+rVV10 by our DFT code.", "cubic_cell_side_angstrom": 10.922, "positions_angstrom": {"Al": [[4.73, 0.15, 9.41], [9.27, 4.99, 9.67], [5.76, 1.25, 6.97]], "Hf": [[3.06, 2.88, 6.51], [0.92, 10.92, 6.58], [0.16, 8.0, 10.44], [7.01, 2.07, 9.62], [5.98, 10.29, 1.54], [10.12, 2.37, 0.19], [2.49, 5.18, 1.27], [1.35, 5.24, 4.73], [8.82, 7.09, 7.25], [0.46, 8.78, 3.78], [7.78, 7.74, 0.11], [7.42, 2.05, 2.44], [1.28, 10.89, 9.71], [4.15, 0.05, 4.76], [4.52, 5.77, 5.76], [8.14, 4.55, 4.55], [4.06, 7.98, 3.31], [6.65, 4.41, 7.56]], "La": [[3.75, 7.72, 10.32], [6.24, 4.84, 0.81], [8.34, 10.9, 5.07], [5.73, 8.77, 7.14], [0.15, 2.38, 3.5], [10.07, 2.91, 7.35]], "O": [[5.7, 3.67, 9.63], [4.25, 9.33, 1.17], [0.62, 9.11, 5.72], [5.54, 1.25, 2.45], [10.05, 5.91, 8.4], [8.35, 9.1, 6.93], [1.51, 7.41, 9.0], [7.02, 2.39, 7.38], [3.79, 6.57, 1.81], [8.57, 4.34, 6.52], [1.11, 3.33, 5.68], [9.34, 9.13, 3.79], [8.01, 5.82, 2.89], [4.59, 9.37, 9.03], [9.43, 1.42, 1.86], [6.58, 0.17, 8.44], [6.38, 3.74, 2.97], [7.61, 10.88, 2.78], [3.15, 0.62, 10.28], [1.89, 4.21, 2.91], [7.64, 9.82, 0.03], [8.08, 3.94, 9.02], [5.73, 0.82, 10.77], [8.71, 6.64, 5.34], [4.42, 1.46, 8.15], [0.42, 10.44, 2.6], [8.92, 1.44, 9.64], [6.86, 8.31, 1.86], [2.1, 3.17, 8.26], [3.74, 9.41, 5.9], [3.37, 4.27, 4.98], [10.31, 0.99, 5.64], [9.08, 8.05, 9.37], [6.33, 4.88, 5.52], [2.46, 0.95, 5.94], [3.0, 6.78, 4.68], [2.47, 9.16, 3.36], [0.88, 6.29, 0.53], [10.43, 10.03, 10.35], [9.74, 7.96, 1.16], [10.54, 3.75, 1.52], [1.82, 9.88, 8.06], [6.07, 10.82, 5.82], [5.16, 9.73, 3.49], [4.56, 4.25, 7.27], [7.05, 6.5, 7.73], [0.58, 6.83, 3.49], [3.96, 3.68, 1.16], [8.42, 2.48, 4.19], [2.96, 5.11, 10.19], [0.89, 1.37, 0.32], [7.63, 2.85, 0.59], [0.08, 0.8, 8.23], [4.74, 1.95, 5.51], [4.17, 6.99, 7.34], [5.53, 7.31, 4.67], [2.97, 1.13, 3.32], [10.63, 3.82, 9.71], [6.05, 6.91, 10.54], [8.61, 5.78, 0.15], [10.27, 4.58, 4.14], [1.37, 5.92, 6.61], [1.73, 9.2, 0.04]], "Y": [[10.09, 5.78, 2.07], [2.27, 7.98, 6.89], [4.25, 2.94, 3.23], [9.39, 10.15, 1.63], [1.3, 5.23, 8.74], [2.45, 10.71, 1.67], [8.67, 10.24, 8.97], [3.65, 2.95, 9.86], [7.56, 7.7, 3.82]]}}, "density": {"method": "The volume that VASP's r²SCAN+rVV10 gave after the learned potential's quench.", "known_error": "It was 4% from the measured density (root mean square) in 45 oxide glasses and dense films.", "g_per_cm3": 7.56}, "thermal_conductivity": {"method": "Calculated by the harmonic theory of Allen and Feldman, in r²SCAN+rVV10 without spin, by our plane-wave PAW DFT code. That relaxed the cell's atoms again at its volume, to 0.003 eV/Å, and found its force constants by perturbation theory, at 500 eV and Γ. They were interpolated to 4×4×4 wavevectors, with the long-ranged forces of the Born charges. A mode's diffusivity sums its couplings to the others by the heat flux, and we gave that sum's delta function a Gaussian's standard deviation of 1.1 meV, which is four spacings of the lower half of the modes. The modes have Bose–Einstein statistics, and the structure is frozen at every temperature. Anharmonicity, the long free paths of sound waves, any electrons' heat and a film's interfaces are left out.", "known_error": "It usually reads low, and it failed its check on films. For about 55 bulk oxide glasses at room temperature, it gave a median 0.8 of the measured value, and 0.65 to 1.1 for eight in ten. About a quarter of those were measured as diffusivities, which we multiplied by our own heat capacities. For 19 oxide and nitride films the median was 0.8 too, but that range was 0.5 to 1.6, and it predicted the changes between one laboratory's films no better than assuming none. In–Zn and In–Ga–Zn oxides read 0.45 to 0.75, and no oxide of Hf or Zr could be checked. Other temperatures are nearly unchecked, and the cold values can be much lower still, as Si₃N₄'s was at 100 K.", "cautions": ["Some of these results are doubtful; see the notes after them."], "at_300_k_w_per_m_k": 0.822, "along_x_y_and_z_at_300_k_w_per_m_k": [0.799, 0.837, 0.83], "by_temperature_w_per_m_k": {"100 K": 0.417, "150 K": 0.571, "200 K": 0.685, "250 K": 0.766, "300 K": 0.822, "400 K": 0.891, "500 K": 0.928, "600 K": 0.95}, "notes_on_the_results": {"cautions": ["In this cell, some interpolated modes away from Γ are imaginary, and are left out."]}}, "dielectric_response": {"method": "Perturbation theory in r²SCAN+rVV10 by our DFT code, on a shifted 2×2×2 mesh, with the ions' part from the harmonic modes at Γ. One soft mode can dominate that part in a cell.", "known_error": "These weren't themselves checked against measurements. In 356 oxide cells both constants were a median 2% above those of a method in VASP, whose static constant erred by about 25% against measured oxides. That one was 1.6 to 1.8 times too high for five of nine films with much La or Zr, and only 0.4 to 0.6 of the four highest measured constants, those of Nb₂O₅, SrTa₂O₆, LaLuO₃ and a bismuth borate.", "electronic_dielectric_constant": 4.19, "static_dielectric_constant": 23.4, "mean_born_charges_e": {"Al": 2.81, "Hf": 4.74, "La": 4.22, "O": -2.44, "Y": 3.84}}, "notes_on_the_results": {"remarks": ["1 of the 6 melts showed Bragg peaks at first, and ended amorphous only when cooled again, faster."]}, "run_times": ["r²SCAN+rVV10 relaxation, perturbation theory with a field and Allen–Feldman sums in our DFT code (99 atoms): 765 s on 16 vCPUs (AMD EPYC)."]}